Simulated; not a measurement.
{"material": "β-Al₁.₂₅In₀.₂₅Ga₀.₅O₃/β-In₀.₂₅Ga₁.₇₅O₃ on β-Ga₂O₃(−201)", "family": "junctions of β-Ga₂O₃'s alloys", "design": {"substrate": "beta-Ga2O3", "face": "-201", "first": "beta-Al1.25In0.25Ga0.5O3", "second": "beta-In0.25Ga1.75O3"}, "junction": "β-Al₁.₂₅In₀.₂₅Ga₀.₅O₃/β-In₀.₂₅Ga₁.₇₅O₃ on β-Ga₂O₃(−201)", "structure": "β-gallia", "substrate": "β-Ga₂O₃", "face": "(−201)", "method": {"program": "dft", "version": "0.2.0 for most permittivities and relaxations of superlattices", "settings": "PAW at 520 eV. Each layer is relaxed in r²SCAN as a strained bulk crystal. Its band edges are those of a dielectric-dependent hybrid, which is PBE0 with its share of exact exchange set once to the inverse of the layer's electronic permittivity in r²SCAN. r²SCAN adds the shifts from a finer k-mesh and from spin–orbit coupling. The potentials at the atoms of an r²SCAN superlattice line up the two layers, whose middles are held while the interfaces relax, and the barriers are the mean of its two interfaces'."}, "check_against_measurements": {"summary": "The barrier for electrons was compared with 10 measured junctions of β-(Al,Ga)₂O₃ on β-Ga₂O₃ (Bhuiyan et al., 2020, 2021 and 2023; Wakabayashi et al., 2018), each a valence offset from photoemission plus measured gaps, with up to 52% Al, which was rounded to eighths. Its mean error was 0.07 eV in a value and 0.12 eV in a change between two junctions, but nine of the ten come from one laboratory and are uncertain by 0.15 to 0.2 eV, and four are on (100), which isn't offered here since its calculated value depends by up to 0.2 eV on where the alloy's cell is cut. The barrier for holes, on which the type of alignment rests, failed its check, and the face's effect, alloys with In or more Al, other substrates and the gaps are unchecked.", "properties": {"barrier for electrons": {"bar": "met", "least_change_taken_as_resolved": "0.2 eV"}}, "failed": {"barrier for holes": "an error in a change of 0.133 eV, against a bar of 0.06 and 0.125 for predicting no change"}}, "warnings": "An alloy is one small ordered cell, the interfaces are undoped, and the atoms don't vibrate. Whether a layer could be grown, or would relax its strain, separate or take another structure, is untested.", "definitions": "The barrier for electrons is the second layer's conduction edge less the first's, and that for holes is the first's valence edge less the second's. Of the four methods, the last is the result, and the only one that the check against measurements speaks of. The substrate only sets the lattice in the plane. Strain is positive under tension, against a lattice that in an alloy is interpolated linearly between calculated ones.", "barriers_from_the_first_layer_into_the_second_eV": {"r²SCAN": {"electrons": -0.724, "holes": -0.001}, "HSE06": {"electrons": -0.652, "holes": -0.024}, "dielectric-dependent hybrid": {"electrons": -0.794, "holes": -0.293}, "that hybrid with spin–orbit coupling": {"electrons": -0.794, "holes": -0.293}}, "calculated_alignment": "straddling (type I)", "layers": [{"material": "β-Al₁.₂₅In₀.₂₅Ga₀.₅O₃", "is_an_ordered_model_of_an_alloy": true, "strains_along_the_cell_vectors_in_the_plane_percent": [0.58, 1.13], "principal_strains_in_the_plane_percent": [0.58, 1.13], "strain_along_the_growth_percent": -0.6, "mean_bonds_A": {"In–O": 2.133, "Al–O": 1.959, "Al–O in tetrahedra": 1.786, "Ga–O in tetrahedra": 1.841}, "electronic_permittivity_r2scan": 3.32, "share_of_exact_exchange": 0.302, "orbitals_of_the_edges_r2scan": {"valence": {"O 2p": 0.978, "Al 3p": 0.013}, "conduction": {"O 2s": 0.278, "O 2p": 0.112, "In 5s": 0.177, "In 5p": 0.006, "Al 3s": 0.158, "Al 3p": 0.015, "Ga 4s": 0.25}}, "gap_eV": {"r²SCAN": 3.594, "HSE06": 4.688, "dielectric-dependent hybrid": 5.958, "that hybrid with spin–orbit coupling": 5.958}, "structure_before_relaxing_A": {"symbols": ["O", "O", "O", "O", "O", "O", "O", "O", "O", "O", "O", "O", "In", "Al", "Al", "Al", "Al", "Ga", "Al", "Ga"], "cell": [[14.736743, 0.0, 0.0], [0.0, 3.039, 0.0], [3.374731, 0.0, 4.610527]], "positions": [[3.281773, 0.0, 1.000484], [10.650145, 1.5195, 1.000484], [13.047622, 0.0, 1.014316], [5.67925, 1.5195, 1.014316], [8.203728, 0.0, 1.22179], [15.5721, 1.5195, 1.22179], [9.907746, 0.0, 3.388737], [2.539374, 1.5195, 3.388737], [5.063853, 0.0, 3.596211], [12.432225, 1.5195, 3.596211], [14.829701, 0.0, 3.610043], [7.461329, 1.5195, 3.610043], [5.030741, 0.0, 0.027663], [12.399113, 1.5195, 0.027663], [13.080733, 0.0, 4.582864], [5.712362, 1.5195, 4.582864], [14.709708, 0.0, 1.775053], [7.341336, 1.5195, 1.775053], [3.401766, 0.0, 2.835474], [10.770138, 1.5195, 2.835474]]}, "structure_after_relaxing_A": {"symbols": ["O", "O", "O", "O", "O", "O", "O", "O", "O", "O", "O", "O", "In", "Al", "Al", "Al", "Al", "Ga", "Al", "Ga"], "cell": [[14.736743, 0.0, 0.0], [0.0, 3.039, 0.0], [3.447708, 0.0, 4.60645]], "positions": [[3.0753, 0.0, 1.084934], [10.786564, 1.5195, 0.924691], [13.107304, 0.0, 0.940827], [5.779257, 1.5195, 1.164332], [8.39923, 0.0, 1.19437], [15.461669, 1.5195, 1.250026], [10.146071, 0.0, 3.333217], [2.551399, 1.5195, 3.383127], [4.890428, 0.0, 3.708285], [12.624684, 1.5195, 3.63986], [14.911138, 0.0, 3.560361], [7.292937, 1.5195, 3.579047], [4.986495, 0.0, 0.007771], [12.436574, 1.5195, -0.031652], [13.289766, 0.0, 4.57305], [5.584055, 1.5195, 4.620743], [14.695327, 0.0, 1.755765], [7.491988, 1.5195, 1.723781], [3.319764, 0.0, 2.875812], [11.014566, 1.5195, 2.776159]]}}, {"material": "β-In₀.₂₅Ga₁.₇₅O₃", "is_an_ordered_model_of_an_alloy": true, "strains_along_the_cell_vectors_in_the_plane_percent": [-1.73, -1.52], "principal_strains_in_the_plane_percent": [-1.73, -1.52], "strain_along_the_growth_percent": 1.47, "mean_bonds_A": {"In–O": 2.131, "Ga–O": 1.998, "Ga–O in tetrahedra": 1.841}, "electronic_permittivity_r2scan": 3.8, "share_of_exact_exchange": 0.263, "orbitals_of_the_edges_r2scan": {"valence": {"O 2p": 0.982, "Ga 4p": 0.005, "Ga 3d": 0.007}, "conduction": {"O 2s": 0.312, "O 2p": 0.015, "In 5s": 0.106, "Ga 4s": 0.551, "Ga 4p": 0.015}}, "gap_eV": {"r²SCAN": 2.869, "HSE06": 4.012, "dielectric-dependent hybrid": 4.871, "that hybrid with spin–orbit coupling": 4.871}, "structure_before_relaxing_A": {"symbols": ["O", "O", "O", "O", "O", "O", "O", "O", "O", "O", "O", "O", "In", "Ga", "Ga", "Ga", "Ga", "Ga", "Ga", "Ga"], "cell": [[14.736743, 0.0, 0.0], [0.0, 3.039, 0.0], [3.49554, 0.0, 4.776452]], "positions": [[3.307989, 0.0, 1.03649], [10.67636, 1.5195, 1.03649], [13.0742, 0.0, 1.050819], [5.705828, 1.5195, 1.050819], [8.235743, 0.0, 1.26576], [15.604115, 1.5195, 1.26576], [9.99654, 0.0, 3.510692], [2.628169, 1.5195, 3.510692], [5.158084, 0.0, 3.725632], [12.526455, 1.5195, 3.725632], [14.924294, 0.0, 3.739962], [7.555923, 1.5195, 3.739962], [5.031466, 0.0, 0.028659], [12.399838, 1.5195, 0.028659], [13.200817, 0.0, 4.747793], [5.832445, 1.5195, 4.747793], [14.756219, 0.0, 1.838934], [7.387848, 1.5195, 1.838934], [3.476064, 0.0, 2.937518], [10.844436, 1.5195, 2.937518]]}, "structure_after_relaxing_A": {"symbols": ["O", "O", "O", "O", "O", "O", "O", "O", "O", "O", "O", "O", "In", "Ga", "Ga", "Ga", "Ga", "Ga", "Ga", "Ga"], "cell": [[14.736743, 0.0, 0.0], [0.0, 3.039, 0.0], [3.434852, 0.0, 4.799467]], "positions": [[3.158872, 0.0, 1.077768], [10.693523, 1.5195, 0.992275], [13.031119, 0.0, 1.060572], [5.746108, 1.5195, 1.242337], [8.277822, -0.0, 1.256624], [15.507452, 1.5195, 1.295759], [10.113248, -0.0, 3.423525], [2.555837, 1.5195, 3.535228], [5.003913, 0.0, 3.806864], [12.551411, 1.5195, 3.733213], [14.893311, -0.0, 3.752613], [7.410018, 1.5195, 3.72015], [5.070134, -0.0, 0.001222], [12.417858, 1.5195, -0.011127], [13.17319, 0.0, 4.773015], [5.647355, 1.5195, 4.807818], [14.676385, 0.0, 1.891449], [7.440433, 1.5195, 1.869412], [3.389092, -0.0, 2.931362], [10.958874, 1.5195, 2.834595]]}}], "superlattice": {"thicknesses_A": {"β-Al₁.₂₅In₀.₂₅Ga₀.₅O₃": 13.8, "β-In₀.₂₅Ga₁.₇₅O₃": 14.4}, "atoms_held": [1, 4, 7, 10, 13, 16, 19, 22, 25, 28, 31, 34, 37, 40, 43, 46, 49, 52, 55, 58, 61, 64, 67, 70, 73, 76, 79, 82, 85, 88, 91, 94, 97, 100, 103, 106, 109, 112, 115, 118], "structure_before_relaxing_A": {"symbols": ["O", "O", "O", "O", "O", "O", "O", "O", "O", "O", "O", "O", "O", "O", "O", "O", "O", "O", "O", "O", "O", "O", "O", "O", "O", "O", "O", "O", "O", "O", "O", "O", "O", "O", "O", "O", "In", "In", "In", "Al", "Al", "Al", "Al", "Al", "Al", "Al", "Al", "Al", "Al", "Al", "Al", "Ga", "Ga", "Ga", "Al", "Al", "Al", "Ga", "Ga", "Ga", "O", "O", "O", "O", "O", "O", "O", "O", "O", "O", "O", "O", "O", "O", "O", "O", "O", "O", "O", "O", "O", "O", "O", "O", "O", "O", "O", "O", "O", "O", "O", "O", "O", "O", "O", "O", "In", "In", "In", "Ga", "Ga", "Ga", "Ga", "Ga", "Ga", "Ga", "Ga", "Ga", "Ga", "Ga", "Ga", "Ga", "Ga", "Ga", "Ga", "Ga", "Ga", "Ga", "Ga", "Ga"], "cell": [[14.736743, 0.0, 0.0], [0.0, 3.039, 0.0], [5.910937, 0.0, 28.217751]], "positions": [[3.0753, 0.0, 1.084934], [6.523008, 0.0, 5.691384], [9.970716, 0.0, 10.297834], [10.786564, 1.5195, 0.924691], [14.234272, 1.5195, 5.531141], [2.945237, 1.5195, 10.137591], [13.107304, 0.0, 0.940827], [1.818269, 0.0, 5.547277], [5.265977, 0.0, 10.153727], [5.779257, 1.5195, 1.164332], [9.226965, 1.5195, 5.770782], [12.674673, 1.5195, 10.377232], [8.39923, 0.0, 1.19437], [11.846938, 0.0, 5.80082], [15.294646, 0.0, 10.40727], [0.724926, 1.5195, 1.250026], [4.172634, 1.5195, 5.856476], [7.620342, 1.5195, 10.462926], [10.146071, 0.0, 3.333217], [13.593779, 0.0, 7.939667], [17.041487, 0.0, 12.546117], [2.551399, 1.5195, 3.383127], [5.999107, 1.5195, 7.989577], [9.446815, 1.5195, 12.596027], [4.890428, 0.0, 3.708285], [8.338136, 0.0, 8.314735], [11.785844, 0.0, 12.921185], [12.624684, 1.5195, 3.63986], [16.072392, 1.5195, 8.24631], [4.783357, 1.5195, 12.85276], [14.911138, 0.0, 3.560361], [3.622103, 0.0, 8.166811], [7.069811, 0.0, 12.773261], [7.292937, 1.5195, 3.579047], [10.740645, 1.5195, 8.185497], [14.188353, 1.5195, 12.791947], [4.986495, 0.0, 0.007771], [8.434203, 0.0, 4.614221], [11.881911, 0.0, 9.220671], [18.347511, 1.5195, 28.186099], [1.147539, 1.5195, 4.574798], [4.595247, 1.5195, 9.181248], [13.289766, 0.0, 4.57305], [2.000731, 0.0, 9.1795], [5.448439, 0.0, 13.78595], [5.584055, 1.5195, 4.620743], [9.031763, 1.5195, 9.227193], [12.479471, 1.5195, 13.833643], [14.695327, 0.0, 1.755765], [3.406292, 0.0, 6.362215], [6.854, 0.0, 10.968665], [7.491988, 1.5195, 1.723781], [10.939696, 1.5195, 6.330231], [14.387404, 1.5195, 10.936681], [3.319764, 0.0, 2.875812], [6.767472, 0.0, 7.482262], [10.21518, 0.0, 12.088712], [11.014566, 1.5195, 2.776159], [14.462274, 1.5195, 7.382609], [3.173239, 1.5195, 11.989059], [13.501996, 0.0, 14.897118], [16.936848, 0.0, 19.696585], [5.634957, 0.0, 24.496052], [6.299904, 1.5195, 14.811625], [9.734756, 1.5195, 19.611092], [13.169608, 1.5195, 24.410559], [8.6375, 0.0, 14.879922], [12.072352, 0.0, 19.679389], [15.507204, 0.0, 24.478856], [16.089232, 1.5195, 15.061687], [4.787341, 1.5195, 19.861154], [8.222193, 1.5195, 24.660621], [3.884203, 0.0, 15.075974], [7.319055, 0.0, 19.875441], [10.753907, 0.0, 24.674908], [11.113833, 1.5195, 15.115109], [14.548685, 1.5195, 19.914576], [17.983537, 1.5195, 24.714043], [5.719629, 0.0, 17.242875], [9.154481, 0.0, 22.042342], [12.589333, 0.0, 26.841809], [12.898961, 1.5195, 17.354578], [16.333813, 1.5195, 22.154045], [19.768665, 1.5195, 26.953512], [15.347037, 0.0, 17.626214], [18.781889, 0.0, 22.425681], [7.479998, 0.0, 27.225148], [8.157792, 1.5195, 17.552563], [11.592644, 1.5195, 22.35203], [15.027496, 1.5195, 27.151497], [10.499692, 0.0, 17.571963], [13.934544, 0.0, 22.37143], [17.369396, 0.0, 27.170897], [17.753142, 1.5195, 17.5395], [6.451251, 1.5195, 22.338967], [9.886103, 1.5195, 27.138434], [15.413258, 0.0, 13.820572], [4.111367, 0.0, 18.620039], [7.546219, 0.0, 23.419506], [8.024239, 1.5195, 13.808223], [11.459091, 1.5195, 18.60769], [14.893943, 1.5195, 23.407157], [8.779571, 0.0, 18.592365], [12.214423, 0.0, 23.391832], [15.649275, 0.0, 28.191299], [15.990479, 1.5195, 18.627168], [19.425331, 1.5195, 23.426635], [2.212503, 1.5195, 0.008351], [10.282766, 0.0, 15.710799], [13.717618, 0.0, 20.510266], [17.15247, 0.0, 25.309733], [17.783557, 1.5195, 15.688762], [6.481666, 1.5195, 20.488229], [9.916518, 1.5195, 25.287696], [13.732216, 0.0, 16.750712], [17.167068, 0.0, 21.550179], [5.865177, 0.0, 26.349646], [6.565255, 1.5195, 16.653945], [10.000107, 1.5195, 21.453412], [13.434959, 1.5195, 26.252879]]}, "structure_after_relaxing_A": {"symbols": ["O", "O", "O", "O", "O", "O", "O", "O", "O", "O", "O", "O", "O", "O", "O", "O", "O", "O", "O", "O", "O", "O", "O", "O", "O", "O", "O", "O", "O", "O", "O", "O", "O", "O", "O", "O", "In", "In", "In", "Al", "Al", "Al", "Al", "Al", "Al", "Al", "Al", "Al", "Al", "Al", "Al", "Ga", "Ga", "Ga", "Al", "Al", "Al", "Ga", "Ga", "Ga", "O", "O", "O", "O", "O", "O", "O", "O", "O", "O", "O", "O", "O", "O", "O", "O", "O", "O", "O", "O", "O", "O", "O", "O", "O", "O", "O", "O", "O", "O", "O", "O", "O", "O", "O", "O", "In", "In", "In", "Ga", "Ga", "Ga", "Ga", "Ga", "Ga", "Ga", "Ga", "Ga", "Ga", "Ga", "Ga", "Ga", "Ga", "Ga", "Ga", "Ga", "Ga", "Ga", "Ga", "Ga"], "cell": [[14.736743, 0.0, 0.0], [0.0, 3.039, 0.0], [5.910937, 0.0, 28.217751]], "positions": [[3.137839, 0.0, 1.08819], [6.523008, 0.0, 5.691384], [9.978256, 0.0, 10.300446], [10.802272, 1.5195, 0.924292], [14.234272, 1.5195, 5.531141], [2.944793, 1.5195, 10.140552], [13.100286, 0.0, 0.93719], [1.818269, 0.0, 5.547277], [5.264869, 0.0, 10.151862], [5.751667, 1.5195, 1.148071], [9.226965, 1.5195, 5.770782], [12.682393, 1.5195, 10.387002], [8.330473, 0.0, 1.207577], [11.846938, 0.0, 5.80082], [15.293877, 0.0, 10.403318], [0.687818, 1.5195, 1.26198], [4.172634, 1.5195, 5.856476], [7.624366, 1.5195, 10.478826], [10.13731, 0.0, 3.325103], [13.593779, 0.0, 7.939667], [17.019829, 0.0, 12.547062], [2.554227, 1.5195, 3.376161], [5.999107, 1.5195, 7.989577], [9.497687, 1.5195, 12.606025], [4.899208, 0.0, 3.716877], [8.338136, 0.0, 8.314735], [11.825819, 0.0, 12.920372], [12.622259, 1.5195, 3.639519], [16.072392, 1.5195, 8.24631], [4.738493, 1.5195, 12.886628], [14.908757, 0.0, 3.567152], [3.622103, 0.0, 8.166811], [7.000568, 0.0, 12.784383], [7.281836, 1.5195, 3.593309], [10.740645, 1.5195, 8.185497], [14.22747, 1.5195, 12.812464], [5.029345, 0.0, -0.051962], [8.434203, 0.0, 4.614221], [11.889458, 0.0, 9.224987], [18.36019, 1.5195, 28.174879], [1.147539, 1.5195, 4.574798], [4.593349, 1.5195, 9.18255], [13.288506, 0.0, 4.576892], [2.000731, 0.0, 9.1795], [5.37839, 0.0, 13.833414], [5.587834, 1.5195, 4.6314], [9.031763, 1.5195, 9.227193], [12.517115, 1.5195, 13.831687], [14.669359, 0.0, 1.767639], [3.406292, 0.0, 6.362215], [6.845135, 0.0, 10.975392], [7.444717, 1.5195, 1.742661], [10.939696, 1.5195, 6.330231], [14.397753, 1.5195, 10.95627], [3.337172, 0.0, 2.880581], [6.767472, 0.0, 7.482262], [10.256744, 0.0, 12.088776], [11.011698, 1.5195, 2.772423], [14.462274, 1.5195, 7.382609], [3.152169, 1.5195, 11.995241], [13.441047, 0.0, 14.893093], [16.936848, 0.0, 19.696585], [5.62915, 0.0, 24.496283], [6.287743, 1.5195, 14.812261], [9.734756, 1.5195, 19.611092], [13.169813, 1.5195, 24.408102], [8.646953, 0.0, 14.879029], [12.072352, 0.0, 19.679389], [15.507211, 0.0, 24.481726], [16.116924, 1.5195, 15.075846], [4.787341, 1.5195, 19.861154], [8.213965, 1.5195, 24.649682], [3.95465, 0.0, 15.066027], [7.319055, 0.0, 19.875441], [10.75563, 0.0, 24.676461], [11.149715, 1.5195, 15.1024], [14.548685, 1.5195, 19.914576], [17.977609, 1.5195, 24.697605], [5.729001, 0.0, 17.251045], [9.154481, 0.0, 22.042342], [12.608246, 0.0, 26.840365], [12.896815, 1.5195, 17.361454], [16.333813, 1.5195, 22.154045], [19.722672, 1.5195, 26.946514], [15.336761, 0.0, 17.620431], [18.781889, 0.0, 22.425681], [7.442606, 0.0, 27.2302], [8.160942, 1.5195, 17.552589], [11.592644, 1.5195, 22.35203], [15.065311, 1.5195, 27.124211], [10.502054, 0.0, 17.563571], [13.934544, 0.0, 22.37143], [17.434604, 0.0, 27.160541], [17.762975, 1.5195, 17.525615], [6.451251, 1.5195, 22.338967], [9.845611, 1.5195, 27.114484], [15.367949, 0.0, 13.876366], [4.111367, 0.0, 18.620039], [7.53851, 0.0, 23.413804], [8.011625, 1.5195, 13.817008], [11.459091, 1.5195, 18.60769], [14.895765, 1.5195, 23.40562], [8.781319, 0.0, 18.588638], [12.214423, 0.0, 23.391832], [15.717037, 0.0, 28.146929], [15.987217, 1.5195, 18.617043], [19.425331, 1.5195, 23.426635], [2.177809, 1.5195, 0.013931], [10.308587, 0.0, 15.696821], [13.717618, 0.0, 20.510266], [17.159304, 0.0, 25.304943], [17.830201, 1.5195, 15.668789], [6.481666, 1.5195, 20.488229], [9.905917, 1.5195, 25.265141], [13.715403, 0.0, 16.745641], [17.167068, 0.0, 21.550179], [5.827226, 0.0, 26.352424], [6.568622, 1.5195, 16.656938], [10.000107, 1.5195, 21.453412], [13.453647, 1.5195, 26.247173]]}}, "run_times": ["r²SCAN relaxation of a strained layer in the DFT code, 2 runs (20 atoms): 43 to 44 s each on 16 vCPUs (AMD EPYC).", "r²SCAN bands and permittivity of a strained layer in the DFT code, 2 runs (20 atoms): 147 to 186 s each on 16 vCPUs (AMD EPYC).", "r²SCAN, HSE06, dielectric-dependent hybrid and spin–orbit levels of a strained layer in the DFT code, 2 runs (20 atoms): 56 to 80 s each on 16 vCPUs (AMD EPYC, Intel Xeon).", "r²SCAN relaxation of the superlattice (120 atoms): 56 s on 16 vCPUs (AMD EPYC)."]}